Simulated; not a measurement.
{"formula": "HgCr2O4", "space_group": "Fd-3m", "property": "magnetocrystalline anisotropy and orbital moments", "method": {"name": "r²SCAN with spin–orbit coupling, by second variation with a local stand-in for r²SCAN's exchange–correlation kernel in the spins' response", "program": "dft", "known_error": "We haven't tested its orbital moments against measurements."}, "notes": ["The crystal and its order are cubic, so to second order in the coupling no direction is favoured. The fourth-order constant that is left isn't calculated.", "Orbital moments are means over a site's atoms, within atomic spheres, in second variation, and positive where parallel to the atom's spin.", "The finest k-mesh has 125 points, with 98 empty bands and a smearing of 0.05 eV.", "The remaining notes are on the crystal's structure and ground state.", "In our tests on oxides, the gap in r²SCAN with a U missed measured ones by 0.5 eV on average, and was about as often too wide as too narrow.", "r²SCAN+U can choose the wrong magnetic order, or give one to a crystal that really has none."], "values": {"anisotropy_constant_MJ_per_m3": null, "spin_magnetisation_T": 0.85, "orbital_moments_μB": {"spins along a": {"Hg": -0.002, "Cr": -0.028}}}, "structure": {"origin_choice": 2, "cell": {"a": 8.698}, "sites": [["Hg", "8a", 0.125, 0.125, 0.125], ["Cr", "16d", 0.5, 0.5, 0.5], ["O", "32e", 0.2708, 0.2708, 0.2708]], "relaxed_in": "r²SCAN+U (U = 1 eV on Cr)", "starting_structure": "a measured one from the Crystallography Open Database"}, "ground_state": {"method": "r²SCAN+U", "program": "dft", "energy_above_hull_meV_per_atom": 9, "magnetic_order": "ferromagnetic"}, "notes_on_the_results": {"notes": ["Spin–orbit coupling is added to the collinear state by second variation. In r²SCAN the spin moments within atomic spheres are Cr 2.48 μB. This calculation leaves out the U, so its moments and gap differ from the ground state's. Without spin–orbit coupling, and on a rough k-mesh, the gap is about 0.8 eV.", "The remaining notes are on the crystal's structure and ground state.", "The gap depends on the magnetic order: on the k-points of the final runs in r²SCAN+U, an order with opposed spins at +3.3 meV per Cr has a gap about 0.3 eV wider than the given order's."]}, "run_times": {"this_property": ["r²SCAN single point with force-theorem magnetic anisotropy, 2 runs (14 atoms, spin-polarised): 26 s (5×5×5 k-mesh) and 27 s (4×4×4 k-mesh) on 4 vCPUs (AMD EPYC)."]}}